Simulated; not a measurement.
{"formula": "TiTaFeIr", "space_group": "F-43m", "property": "Mössbauer parameters", "of": {"nucleus": "193Ir"}, "method": {"name": "r²SCAN", "program": "dft", "known_error": "In our tests its isomer shifts missed 7 measured ones by 0.12 mm/s on average, of a range of 2.5, but none was in an alloy."}, "notes": ["The parameters are for atoms at rest. They are calculated with harder PAW data than usual. Velocities are for the γ ray of 73 keV.", "The hyperfine field rests on the calculated magnetic order, leaves out its orbital and dipolar parts, which can be as large, and isn't given as a value. It has hardly been tested at this nucleus, and may be several times off.", "The isomer shift is against Ir metal, from the density at the nucleus by a straight line that is fitted to the measured shifts of 7 sites. So few sites make the known error itself unsure, and five of them are complex ions, which we calculated in salts of our own choice.", "The values leave out spin–orbit coupling.", "The remaining notes are on the crystal's structure and ground state.", "r²SCAN puts the magnetic metals Cr, Fe and Co too low in energy beside many of their compounds, so one that has been made can seem unstable, most of all where that element is among its competing phases.", "r²SCAN can give a metal moments that are too large, or that the real one lacks, and can choose the wrong order."], "structure": {"cell": {"a": 6.199}, "sites": [["Ti", "4a", 0, 0, 0], ["Ta", "4b", 0.5, 0.5, 0.5], ["Fe", "4c", 0.25, 0.25, 0.25], ["Ir", "4d", 0.75, 0.75, 0.75]], "relaxed_in": "r²SCAN", "starting_structure": "a calculated one from the Alexandria database"}, "values": {"sites": {"Ir": {"isomer_shift_mm_per_s": 2.24, "quadrupole_splitting_mm_per_s": 0, "contact_hyperfine_field_T": null}}}, "ground_state": {"method": "r²SCAN", "program": "dft", "energy_above_hull_meV_per_atom": 75, "magnetic_order": "ferromagnetic"}, "notes_on_the_results": {"notes": ["At Ir the calculation gives a contact hyperfine field of +109.0 T, counted as positive along the crystal's net spin moment.", "By Löwdin's projections, Ir's d orbitals hold 7.87 electrons. These counts move charge from anions to cations, so they compare only between sites with like neighbours, and to about 0.03 electron."]}, "run_times": {"this_property": ["r²SCAN single point with electric field gradients (4 atoms, 26×26×26 k-mesh, spin-polarised, 800 eV cutoff): 2.0 min on 16 vCPUs (AMD EPYC).", "r²SCAN single point with electric field gradients (4 atoms, 19×19×19 k-mesh, spin-polarised, 800 eV cutoff): 4.6 min on 4 vCPUs (Intel Xeon).", "r²SCAN single point (4 atoms, 15×15×15 k-mesh, spin-polarised): 99 s on 4 vCPUs (Intel Xeon).", "Together these used 57 vCPU-minutes."]}}